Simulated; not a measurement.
{"formula": "LaPd2Zn2", "space_group": "C2/m", "property": "optical response and colour of a metal", "method": {"name": "r²SCAN", "program": "dft", "known_error": "In our tests on 21 metals, its reflectance near 633 nm missed the measured one by 4 percentage points in the median, but by 19 to 28 in copper, TiN and AuAl₂, and in an earlier test by 38 in VN."}, "notes": ["The spectrum is that of independent particles, without local fields or spin–orbit coupling. The free electrons' damping isn't calculated, but taken as 0.1 eV. The transitions between bands are smeared by 0.1 eV, and their lifetimes, which would smooth peaks and dips, are left out.", "A reflectance is a flat surface's at normal incidence, and the colour is that of its mirror reflection in daylight. They and ε are means over polarisations. The film is free-standing and has that mean ε, and the sunlight is AM1.5G. The sphere is far smaller than the wavelength, and a value for a range is a mean over photon energy.", "r²SCAN misplaces the f levels of La, so the transitions from or to them are unreliable.", "The lowest plasmon is taken as the first energy at which ε₁ rises through zero with an ε₂ under 2, or under 5 if that zero is sharp. The strongest peak of energy loss can lie far higher. Over 8 eV ε₁ often grazes zero, so the plasmon can be many eV wide, and another zero could have counted. Its energy hasn't been tested against measurement."], "values": {"unscreened_plasma_energy_of_free_electrons_eV": 4.71, "least_unscreened_plasma_energy_over_polarisations_eV": 3.92, "polarisation_of_plasmon_and_onset": "in the direction in which the crystal conducts best", "lowest_plasmon_eV": 10.83, "interband_onset_eV": null, "reflectance_percent": {"450 nm": 47, "550 nm": 51, "633 nm": 61, "650 nm": 62}, "permittivity_at_633_nm": {"ε1": -7.3, "ε2": 13}, "interband_ε2": {"0.5 eV": 66, "0.75 eV": 49, "1 eV": 34, "1.25 eV": 25, "1.5 eV": 21, "2 eV": 12, "3 eV": 9.9, "5 eV": 5.9}, "plasmonic_quality_−ε1/ε2_at_633_nm": 0.57, "colour_CIELAB": {"L*": 78, "a*": 8, "b*": 6, "C*": 10}, "sunlight_absorbed_by_an_opaque_piece_percent": 37, "daylight_through_a_10_nm_film_percent": 38, "width_of_hyperbolic_range_eV": 0.0, "absorption_of_a_small_sphere_in_water_um2_per_um3": {"400 to 700 nm": 23, "700 to 1350 nm": 5.1}, "mean_interband_ε2_from_800_to_2500_nm": 37}, "structure": {"cell": {"a": 5.987, "b": 6.904, "c": 5.358, "beta": 118.64}, "sites": [["La", "2a", 0, 0, 0], ["Pd", "4h", 0, 0.2223, 0.5], ["Zn", "4i", 0.3865, 0, 0.7296]], "relaxed_in": "r²SCAN", "starting_structure": "a calculated one from the Alexandria database"}, "ground_state": {"method": "r²SCAN", "program": "dft", "energy_above_hull_meV_per_atom": 52, "magnetic_order": "none"}, "notes_on_the_results": {"notes": ["The free electrons' plasma energy is 4.71 eV (5.2 along b, 4.9 perpendicular to the ab plane and 3.9 along a). The plasmon is given for light polarised in the direction in which the crystal conducts best. That polarisation's ε₁ first rises through zero at 3.78 eV, but with an ε₂ of 7.4 that is too damped to count as a plasmon. The lowest zero that is sharp, or has little loss, is the plasmon at 10.83 eV.", "For light polarised in the direction in which the crystal conducts best, the ε₂ of the transitions between bands is already over 1 at 0.3 eV, the lowest energy that is looked at, so no onset is given. A clear window, in which it stays under 1 just above the plasmon, is looked for only where the plasmon lies under 5 eV.", "At 633 nm, depending on the polarisation, the reflectance runs from 61 to 63%, a contrast of 3 points by the unrounded values.", "The absorption of a small sphere of it in water has no strong, clear peak between 0.5 and 5 eV, but rises to 80 μm² per μm³ by 5 eV. The sphere's plasmon needs ε₁ near −3.5 and a small ε₂.", "From 2.36 eV to 3.36 eV, ε₁ is negative for one polarisation and positive for another, and that is the widest of several such stretches. But to count as hyperbolic it has to be larger in size than ε₂ in both, and no such range is 0.05 eV wide. Within that stretch it comes nearest at 2.84 eV, where ε is −5.8 + 14i along a and 3.4 + 9.7i perpendicular to the ab plane."]}, "run_times": {"this_property": ["r²SCAN single point with independent-particle optics (5 atoms, 704 k-points, 87 bands, k·p interpolation between the k-points): 82 s on 4 vCPUs (Intel Xeon)."]}}